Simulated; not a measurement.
{"formula": "K2PbPuS4", "space_group": "P2/m", "property": "orbital make-up of the electronic states", "method": {"name": "r²SCAN+rVV10, with Löwdin's projections of the states", "program": "our DFT code", "known_error": "In our tests on 61 crystals, our DFT code and VASP agreed within 0.05 eV on a centre and 1 point on a share nine times in ten, but another choice of orbitals often changes a share by 10 to 60% of itself, and typically moves a centre by 0.1 eV, or by 0.3 for an early metal's d and 0.7 for a metal's p."}, "notes": ["Our DFT code projects the states on free atoms' orbitals, made orthogonal by Löwdin's method, and our own script averages over energy, so counts and shares are approximate.", "A shell's centre is the mean energy of the middle 80% of its filled states, over all its element's atoms, and its marks are the means around their 10% and 90% points. Its count includes its share of the bonds, so a formally empty shell has one too.", "Energies are from the valence-band top, and states are counted down to −12 eV, or −17 for K 3p, Pb 6s, Pb 6p, Pu 6d and S 3p. A shell may have gaps between its marks, so its centre is a mean and needn't be a level. Weight in a distant band can pull a mark far out, and the centre too.", "In reality the 5f states of Pu are much changed by spin–orbit coupling and by correlation, which are left out, so their figures are only a rough guide.", "The shares of the highest filled and the lowest empty state are means over any states that are degenerate with them. Those within 0.3 eV can differ, since a flatter band nearby can outweigh that state.", "The rest of the states lies in shells that aren't named, such as most elements' outer s, or in no orbital, as between the atoms. Most metals' empty p shells aren't projected on, so their neighbours' counts and shares take in part of that weight.", "The d shell of Pu is wide enough to take in part of the neighbours' states, so its weight in the filled states can be too high.", "These states are calculated without spin–orbit coupling, which would split Pb 6p.", "The remaining notes are on the crystal's structure and ground state.", "A partly filled 5f shell has several states in r²SCAN, and a calculation can end in one that is up to 0.1 eV per atom above the lowest, with another gap and another ranking of the magnetic orders.", "r²SCAN puts the filled 5f levels of plutonium too high and the empty ones too low, so the real gap may be much wider than r²SCAN's.", "r²SCAN+rVV10 can choose the wrong magnetic order, or give one to a crystal that really has none."], "caution": "The crystal's structure or ground state is in some doubt; see the notes after the results.", "values": {"filled_shells": {"K 3p": {"electrons_per_atom": 6.0, "centre_eV": -13.5, "lower_mark_eV": -13.9, "upper_mark_eV": -12.8}, "Pb 6s": {"electrons_per_atom": 1.9, "centre_eV": -6.4, "lower_mark_eV": -9.1, "upper_mark_eV": -0.6}, "Pb 6p": {"electrons_per_atom": 1.5, "centre_eV": null, "lower_mark_eV": null, "upper_mark_eV": -1.8}, "Pu 6d": {"electrons_per_atom": 2.3, "centre_eV": null, "lower_mark_eV": null, "upper_mark_eV": -1.4}, "Pu 5f": {"electrons_per_atom": 5.0, "centre_eV": -1.49, "lower_mark_eV": -2.4, "upper_mark_eV": -0.6}, "S 3p": {"electrons_per_atom": 4.7, "centre_eV": -2.1, "lower_mark_eV": -3.4, "upper_mark_eV": -0.9}}, "shares_within_0.3_eV_of_the_valence_band_top_percent": {"S 3p": 54, "Pu 5f": 26, "Pb 6s": 14, "Pu 6d": 3, "Pb 6p": 1, "the rest": 2}, "shares_within_0.3_eV_of_the_conduction_band_bottom_percent": {"Pu 5f": 78, "S 3p": 18, "Pu 6d": 1, "Pb 6s": 1, "Pb 6p": 1, "the rest": 2}, "shares_of_the_highest_filled_state_percent": {"S 3p": 55, "Pu 5f": 28, "Pb 6s": 14, "the rest": 3}, "shares_of_the_lowest_empty_state_percent": {"Pu 5f": 87, "S 3p": 10, "the rest": 3}}, "structure": {"cell": {"a": 7.267, "b": 4.152, "c": 7.562, "beta": 108.1}, "sites": [["K", "1a", 0, 0, 0], ["K", "1e", 0.5, 0.5, 0], ["Pb", "1f", 0, 0.5, 0.5], ["Pu", "1g", 0.5, 0, 0.5], ["S", "2m", 0.2648, 0, 0.7099], ["S", "2n", 0.2849, 0.5, 0.2964]], "relaxed_in": "r²SCAN+rVV10", "starting_structure": "a calculated one from the Alexandria database"}, "ground_state": {"method": "r²SCAN+rVV10", "program": "our DFT code", "energy_above_hull_meV_per_atom": 0, "magnetic_order": "antiferromagnetic"}, "notes_on_the_results": {"notes": ["Part of Pb 6p lies far down, among the s bands, which pull its lower mark down to −11.8 eV, and can pull its centre too, which comes out at −3.89 eV, so neither is given as a value.", "Part of Pu 6d lies far down, among the s bands, which pull its lower mark down to −12.1 eV, and can pull its centre too, which comes out at −4.72 eV, so neither is given as a value.", "The highest energy at which K 3p holds most of the states is −12.98 eV, and the next band begins 0.15 eV above that.", "The remaining notes are on the crystal's structure and ground state.", "The ground state's moments on plutonium are the spins alone, without the orbital moments that spin–orbit coupling brings. The real moments on plutonium, and their order, may be quite different, or they may vanish."]}, "run_times": {"this_property": ["Our DFT code, r²SCAN+rVV10 single point with density of states (16 atoms, 84 k-points, 448-point k-mesh for the density of states, spin-polarised): 84 s on 16 vCPUs (Intel Xeon)."]}}